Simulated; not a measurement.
{"formula": "Y2PdSi3", "space_group": "P6/mmm", "property": "plasma frequency and Fermi velocity", "method": {"name": "r²SCAN", "program": "Our DFT code and BoltzTraP2 26.3.1", "known_error": "In our tests on 28 metals, its plasma frequencies missed the measured ones by 13% in the median and were mostly too high, most of all in the magnets Fe and FeSn, at 1.7 and 2.6 times the measured."}, "notes": ["BoltzTraP2 interpolated the bands from 228 irreducible k-points. The sums over the Fermi surface are at 300 K, without spin–orbit coupling. The plasma frequency is Drude's, unscreened. All electrons are taken to have one mean free path λ, which isn't calculated. Correlations that make electrons heavier are left out."], "values": {"plasma_frequency_eV": 3.44, "rms_fermi_velocity_1e5_m_per_s": 5.08, "resistivity_times_mean_free_path_1e-16_ohm_m2": 22.0, "lowest_plasma_frequency_eV": 3.29, "highest_plasma_frequency_eV": 3.52, "resistivity_times_mean_free_path_along_best_axis_1e-16_ohm_m2": 21.5, "resistivity_times_mean_free_path_along_worst_axis_1e-16_ohm_m2": 23.1}, "structure": {"cell": {"a": 8.121, "c": 4.088}, "sites": [["Y", "1a", 0, 0, 0], ["Y", "3f", 0.5, 0, 0], ["Pd", "2d", "1/3", "2/3", 0.5], ["Si", "6m", 0.1661, 0.3322, 0.5]], "relaxed_in": "r²SCAN", "starting_structure": "a calculated one from the Alexandria database"}, "ground_state": {"method": "r²SCAN", "program": "our DFT code", "energy_above_hull_meV_per_atom": 0, "magnetic_order": "none"}, "notes_on_the_results": {"notes": ["The plasma frequency is 3.52 eV in the ab plane and 3.29 along c, with a root mean square of 3.44. On their own k-mesh, these sums have 0.34 states per eV and atom at the Fermi level.", "The resistivity times λ is 21.5 × 10⁻¹⁶ Ω m² in the ab plane and 23.1 along c, with a harmonic mean of 22.0.", "The remaining notes are on the crystal's structure and ground state.", "An estimate puts this formula's other structure higher. It rests on a stored DFT result in ABINIT's r²SCAN, shifted by a fit to the scale of our DFT code's r²SCAN. Only the shift depends on a structure that a learned potential relaxed."]}, "run_times": {"this_property": ["Our DFT code, r²SCAN single point with band energies (12 atoms, 250 k-points, bands at 49 k-points): 19 s on 4 vCPUs (AMD EPYC).", "Our DFT code, r²SCAN single point with band energies, 4 runs (12 atoms, 250 k-points): from 7 s (bands at 90 k-points) to 14 s (bands at 320 k-points) on 16 vCPUs (AMD EPYC), summing to 44 s.", "BoltzTraP2, band interpolation and Boltzmann transport, 3 runs (12 atoms, 5 bands): from 5 s (49 irreducible k-points) to 6 s (90 irreducible k-points) on 4 vCPUs (AMD EPYC), summing to 16 s.", "Together these used 14 vCPU-minutes."]}}